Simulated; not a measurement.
{"fragment": "AlH2Cl", "formula": "AlH2Cl", "face": "W(110)", "about": "Part of a network of reactions for the thermal atomic layer deposition of W on itself. The slab was cut from the crystal at rev-vdW-DF2's lattice (a = 3.172 Å), and is 6.7 Å thick, with its lowest 50% of atoms held. In rev-vdW-DF2's tests of this slab with Cl, CO and an adatom, a finer k-mesh than the energies' moved an energy of adsorption by up to 0.04 eV (2.1%), a wider cell (where the site was the same) by 0.010 eV (0.5%), and more held layers by 0.02 eV (0.8%), where the percentages are of those energies' mean size.", "method": "Plane-wave PAW DFT. rev-vdW-DF2 made the structures and vibrations, from starts that learned potentials proposed, and r²SCAN+rVV10, optB88-vdW and RPBE are single points on those structures. optB88-vdW is close kin to rev-vdW-DF2, so their agreement shows little, and RPBE has no dispersion, so it binds large fragments too weakly. A star marks what is adsorbed. Each fragment is alone in its cell on a clean face, where a film that grows is crowded and rough. Energies are electronic, with no zero-point energy unless they say so. The slab is W64, with its lowest 32 atoms held, in a cell of 1.14 nm² by 25 Å, with a dipole correction. Its k-mesh is 3×3 for structures and 3×3 for energies, which are extrapolated from a Gaussian smearing of 0.2 eV. Each energy had a search for lower electronic states. rev-vdW-DF2's also tested for a magnet, and the other methods have spin only where it found one. Free molecules and solids were relaxed in rev-vdW-DF2 too, in cells and meshes of their own, and each method has one cutoff for them and the slab. Atoms count as bonded within 1.22 times the sum of their covalent radii plus 0.1 Å, and hollows of different stacking aren't told apart. Wavenumbers are with the slab held still, so by the reduced mass the stretch of a bond to one of its atoms is too low, by up to about half where that atom is much the lighter.", "search": "The learned potential PET-MAD relaxed 40 starts, which were made by docking it at random sites. It then tried 16 changes to the lowest. Another learned potential relaxed 96 more starts. DFT relaxed 4 of the proposed structures.", "known_errors": ["Against 9 binding energies of H, O and small molecules on Ru, Rh and Ir, derived from measurements, the mean absolute error was 0.33 eV (29% of the mean size) in rev-vdW-DF2, 0.49 (43%) in r²SCAN+rVV10, 0.33 (29%) in optB88-vdW and 0.29 (25%) in RPBE. In rev-vdW-DF2, all of them were too strong. RPBE's error is mostly that of NH₃ and two alkanes, which it binds too weakly or not at all. In rev-vdW-DF2, 7 differences between them of over 0.2 eV (0.61 on average) were 25% off, and 100% had the right sign. So rev-vdW-DF2 missed our pass mark (0.2 eV and 25%, with differences under 50% off and 85% right in sign). Trends between faces are barely tested. No measured case had a halogen, a precursor or a large ligand, or was on Mo or a compound.", "In all 26 whole reactions that were checked against tabulated enthalpies (of metal halides, carbonyls and RuO₄), all four methods put the way from the gaseous precursor to the film too far uphill, by a mean 1.6 to 1.9 eV a molecule (47% to 57% of the mean size). Their spread doesn't show this error, and how it's shared among the steps is unknown.", "A random 75 early fragments were searched again, about three times as hard and from another seed. In rev-vdW-DF2 that found a state over 0.1 eV lower (3% of a mean formation energy) in 6 of them, by at most 0.8 eV. The larger ones among them had had about 50 to 65 starts on PET-MAD, where later ones have 112."], "first_starts_that_became_something_else_on_PET-MAD": {"AlH* + Cl* + H*": 8, "AlHCl* + H*": 7, "AlCl* + 2 H*": 6, "AlH2* + Cl*": 5, "others": 4}, "adsorption_energy_eV": {"reaction": "AlH2Cl(g) → AlH2Cl*", "rev-vdW-DF2": -3.38, "r²SCAN+rVV10": -3.86, "optB88-vdW": -3.26, "RPBE": -2.89, "range": "0.97 eV, 29% of their mean size (0.60 eV without RPBE)", "signs": "agree"}, "formation_energy_eV": {"reaction": "Al(solid) + HCl(g) + 0.5 H2(g) → AlH2Cl*", "rev-vdW-DF2": -3.56, "r²SCAN+rVV10": -3.96, "optB88-vdW": -3.65, "RPBE": -3.1, "range": "0.86 eV, 24% of their mean size (0.40 eV without RPBE)", "signs": "agree"}, "desorption": {"about": "Whole, by detailed balance with an ideal gas, assuming that every collision sticks with no barrier, on 15 sites a nm². It may react sooner. The adsorbate's atoms vibrate harmonically on a rigid slab, with imaginary modes and those under 50 cm⁻¹ raised to that, which understates the entropy of what is loosely bound.", "°C": [200, 300, 400], "rev-vdW-DF2_zero_point_change_on_adsorbing_eV": 0.05, "free_energy_of_adsorption_at_10_Pa_eV": {"rev-vdW-DF2": [-2.12, -1.87, -1.62], "r²SCAN+rVV10": [-2.6, -2.35, -2.11], "optB88-vdW": [-2.0, -1.75, -1.5], "RPBE": [-1.64, -1.39, -1.14]}, "log10_rate_constant_per_s": {"rev-vdW-DF2": [-18.6, -12.5, -8.2], "r²SCAN+rVV10": [-23.7, -16.7, -11.9], "optB88-vdW": [-17.3, -11.4, -7.3], "RPBE": [-13.4, -8.2, -4.6], "range": [10.3, 8.5, 7.3], "range_without_RPBE": [6.4, 5.3, 4.6]}}, "in_rev-vdW-DF2": {"bonded": "Al to 3 W; H to 1 W (×2)", "bonds_to_the_slab_Å": {"Al1–W(s)": [2.65, 2.65, 2.82], "H3–W(s)": [1.82], "H4–W(s)": [1.82]}, "own_bonds_Å": {"Al1–Cl2": 2.11, "Al1–H3": 1.83, "Al1–H4": 1.83}, "bader_charge_e": -0.23, "bader_charges_e": {"Al1": 1.75, "Cl2": -0.8, "H3": -0.59, "H4": -0.59}, "work_function_eV": {"clean": 5.02, "with_it": 5.41}, "d_band_centre_of_the_bonded_atoms_when_clean_eV": 0.0, "largest_move_of_a_slab_atom_Å": 0.08, "wavenumbers_cm-1": "37 63 124 198 218 290 343 552 969 984 1560 1570", "poses_and_their_eV_above_it_on_the_structures_mesh": [["Al to 3 W; H to 1 W (×2)", 0.0], ["Al to 3 W; H to 1 W (×2)", 0.07], ["Al to 4 W; Cl to 1 W; H to 1 W (×2)", 0.36]], "structure_Å": "Al1 0.00 0.00 2.15; Cl2 -0.17 0.12 4.24; H3 1.59 0.86 1.85; H4 -0.28 -1.78 1.85; W(s) -0.59 -1.54 0.07; W(s) -1.52 1.07 0.02; W(s) 1.26 1.08 0.07"}, "doubts": ["Some of these results are doubtful; see the notes after them."], "notes_on_the_results": {"doubts": ["In DFT 1 of its 4 starts didn't stay whole, and the lowest of those became AlHCl* + H*, so this minimum may be a high and short-lived one, whose energy is no guide to how strongly the face binds it."]}, "run_times": ["a search for a fragment's poses with the learned potential PET-MAD (68 atoms): 119 s on 16 vCPUs (AMD EPYC).", "relaxations with a learned potential, and not DFT (68 atoms): 11 s on one shared H100.", "rev-vdW-DF2 relaxation of a slab, 5 runs (64 to 68 atoms): 78 to 256 s each on 16 vCPUs (AMD EPYC, Intel Xeon).", "rev-vdW-DF2 single point on a slab, with a search for lower electronic states, 3 runs (64 to 68 atoms): 122 to 322 s each on 16 vCPUs (AMD EPYC, Intel Xeon).", "r²SCAN+rVV10 single point on a slab, with a search for lower electronic states, 2 runs (64 to 68 atoms): 151 to 222 s each on 16 vCPUs (AMD EPYC, Intel Xeon).", "optB88-vdW single point on a slab, with a search for lower electronic states, 2 runs (64 to 68 atoms): 45 to 153 s each on 16 vCPUs (AMD EPYC, Intel Xeon).", "RPBE single point on a slab, with a search for lower electronic states, 2 runs (64 to 68 atoms): 29 to 66 s each on 16 vCPUs (AMD EPYC, Intel Xeon).", "rev-vdW-DF2 force constants of an adsorbate by finite differences in the DFT code (68 atoms): 691 s on 16 vCPUs (AMD EPYC)."]}